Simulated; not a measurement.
{"fragment": "CH3CH2I", "formula": "C2H5I", "covered_by": "cod*, 2 in the cell, or 1.3 a nm²", "abbreviations": {"cod": "1,5-cyclooctadiene, C8H12"}, "face": "Ru(0001)", "about": "Part of a network of reactions for the thermal atomic layer deposition of Ru on itself. The slab was cut from the crystal at rev-vdW-DF2's lattice (a = 2.711, c = 4.276 Å), and is 6.4 Å thick, with its lowest 50% of atoms held. In rev-vdW-DF2's tests of this slab with Cl, CO and an adatom, a finer k-mesh than the energies' moved an energy of adsorption by up to 0.01 eV (0.5%), a wider cell (where the site was the same) by 0.01 eV (0.6%), and more held layers by 0.07 eV (3.3%), where the percentages are of those energies' mean size.", "method": "Plane-wave PAW DFT in our DFT code. rev-vdW-DF2 made the structures and vibrations, from starts that learned potentials proposed, and r²SCAN+rVV10, optB88-vdW and RPBE are single points on those structures. optB88-vdW is close kin to rev-vdW-DF2, so their agreement shows little. RPBE has no dispersion, so it binds large fragments too weakly, to the slab and to each other. A star marks what is adsorbed. Energies are electronic, with no zero-point energy unless they say so. PET-MAD ran with D3 dispersion. The slab is Ru100, with its lowest 50 atoms held, in a cell of 1.59 nm² by 25 Å, with a dipole correction. Its k-mesh is 2×2 shifted for structures and 3×3 shifted for energies, which are extrapolated from a Gaussian smearing of 0.2 eV. Each energy had a search for lower electronic states. rev-vdW-DF2's also tested for a magnet, and the other methods have spin only where it found one. In a bond or a structure the slab's atoms are marked (s) and the layer's (l), and z is from the slab's highest atom under the layer alone. Atoms count as bonded within 1.22 times the sum of their covalent radii plus 0.1 Å, and hollows of different stacking aren't told apart. Wavenumbers are with the slab held still, so by the reduced mass the stretch of a bond to one of its atoms is too low, by up to about half where that atom is much the lighter. The layer is held still too, so the stretch of a heavy atom's bond to one of its light atoms can be several times too low. The layer's copies are spectators, and whatever the equation names is added to them. Every structure has that same count, which stay whole on the slab but are arranged anew, and its energy is taken against the layer alone, as its own search arranged it, which needn't be the lowest way. What is added can squeeze the spectators into the rest of a small cell, which can cost more than on a wide face at this coverage. Only a metal atom that is added, bare or in a complex, may bond to spectators, and not if one of its ligands is their like. Any other bond to one counts as another species, and so as another step. Whether such a layer would form, or last at a process's temperature, isn't tested here.", "the_layer_alone_in_rev-vdW-DF2": {"copies_by_their_bonds": {"C to 2 Ru (×4); H to 1 Ru (×4)": 1, "C to 1 Ru (×4); H to 1 Ru (×2)": 1}}, "known_errors": ["Against 9 binding energies of H, O and small molecules on Ru, Rh and Ir, derived from measurements, the mean absolute error was 0.33 eV (29% of the mean size) in rev-vdW-DF2, 0.49 (43%) in r²SCAN+rVV10, 0.33 (29%) in optB88-vdW and 0.29 (25%) in RPBE. In rev-vdW-DF2, all of them were too strong. RPBE's error is mostly that of NH₃ and two alkanes, which it binds too weakly or not at all. In rev-vdW-DF2, 7 differences between them of over 0.2 eV (0.61 on average) were 25% off, and 100% had the right sign. So rev-vdW-DF2 missed our pass mark (0.2 eV and 25%, with differences under 50% off and 85% right in sign). Trends between faces are barely tested. No measured case had a halogen, a precursor or a large ligand, or was on Mo or a compound.", "That check is of clean faces. Among spectators only two values were checked, water's binding among O on Ru and CO's barrier to burning among O on Rh (with 0.44 of a layer, against the measured 0.5), and the mean absolute error was 0.18 eV (20% of the mean size) in rev-vdW-DF2, 0.33 (37%) in r²SCAN+rVV10, 0.18 (21%) in optB88-vdW and 0.27 (30%) in RPBE. These are too few for a pass.", "A lower arrangement may exist. A fragment that is no step's reactant has seldom had such a start.", "Of 161 random states and tops on covered faces, a search twice as long from another seed found one lower by over 0.1 eV for 29 (18%), by 1.12 eV at most, and only a higher one for 25. It found one for 1 of the 2 that had none.", "In 14 random cases with no spin in the narrower cells, VASP's r²SCAN+rVV10 gave the saddles' heights over their two ends within 0.008 eV of this program's on average (1.0% of their mean size), and 0.04 eV at worst."], "search": "The learned potential PET-MAD relaxed 73 starts, and then 32 changes to the lowest. Another learned potential relaxed the lowest again. DFT relaxed 4 of the proposed structures.", "reaction": "CH3CH2I(g) → CH3CH2I*", "its_energy_eV": {"covered": {"rev-vdW-DF2": -1.22, "r²SCAN+rVV10": -1.4, "optB88-vdW": -1.24, "RPBE": -0.17, "range": "1.23 eV, 122% of their mean size (0.18 eV without RPBE)", "signs": "agree"}, "clean": {"rev-vdW-DF2": -1.43, "r²SCAN+rVV10": -1.64, "optB88-vdW": -1.4, "RPBE": -0.44}}, "rise_from_the_clean_face_eV": {"rev-vdW-DF2": 0.21, "r²SCAN+rVV10": 0.24, "optB88-vdW": 0.16, "RPBE": 0.27, "range": "0.11 eV, 50% of their mean size (0.08 eV without RPBE)", "signs": "agree"}, "in_rev-vdW-DF2": {"bonded": "I to 3 Ru", "bonded_on_the_clean_face": "I to 3 Ru", "bonds_to_the_slab_Å": {"I8–Ru(s)": [2.7, 2.73, 3.19]}, "own_bonds_Å": {"C1–H2": 1.1, "C1–H3": 1.1, "C1–H4": 1.11, "C1–C5": 1.5, "C5–H6": 1.1, "C5–H7": 1.1, "C5–I8": 2.31}, "bader_charge_e": 0.02, "bader_charges_e": {"C1": 0.02, "H2": -0.01, "H3": 0.01, "H4": 0.02, "C5": -0.14, "H6": 0.04, "H7": 0.01, "I8": 0.06}, "work_function_eV": {"the_layer_alone": 3.68, "with_it": 3.38}, "wavenumbers_cm-1": "34 43 67 72 97 113 206 229 341 693 873 917 1018 1100 1187 1348 1397 1416 1417 2879 2927 2938 2991 3030", "to_the_nearest_spectators_Å": ["I8–H(l) 3.35", "I8–H(l) 3.46"], "structure_Å": "C1 0.00 0.00 3.25; H2 -0.87 0.04 3.93; H3 0.81 0.61 3.69; H4 -0.28 0.49 2.30; C5 0.48 -1.40 3.02; H6 1.33 -1.48 2.31; H7 0.64 -2.01 3.92; I8 -1.13 -2.60 1.87; Ru(s) -2.94 -3.73 -0.51; Ru(s) -0.23 -3.69 -0.47; Ru(s) -1.61 -1.33 -0.46; H(l) -1.45 -5.90 1.37; H(l) -4.21 -4.18 1.92"}, "notes": ["Some of the clean face's values are from a cell of another width."], "run_times": ["a search for a fragment's layers with the learned potential PET-MAD (260 atoms): 7,534 s on 16 vCPUs (AMD EPYC).", "anneals by molecular dynamics, and relaxations with a learned potential, and not DFT (140 atoms): 61 s on one shared H100.", "relaxations with a learned potential, and not DFT, 2 runs (140 to 148 atoms): 1 to 2 s each on one shared H100.", "rev-vdW-DF2 relaxation of a slab in our DFT code, 8 runs (140 to 148 atoms): 224 to 1,786 s each on 16 vCPUs (AMD EPYC, Intel Xeon).", "rev-vdW-DF2 single point on a slab in our DFT code, with a search for lower electronic states, 3 runs (140 to 148 atoms): 154 to 1,228 s each on 16 vCPUs (AMD EPYC, Intel Xeon).", "a search for a fragment's poses with the learned potential PET-MAD (108 atoms): 499 s on 16 vCPUs (AMD EPYC).", "a search for a fragment's poses among spectators with the learned potential PET-MAD (148 atoms): 472 s on 16 vCPUs (Intel Xeon).", "r²SCAN+rVV10 single point on a slab in our DFT code, with a search for lower electronic states, 2 runs (140 to 148 atoms): 619 to 643 s each on 16 vCPUs (AMD EPYC, Intel Xeon).", "optB88-vdW single point on a slab in our DFT code, with a search for lower electronic states, 2 runs (140 to 148 atoms): 165 to 185 s each on 16 vCPUs (AMD EPYC, Intel Xeon).", "RPBE single point on a slab in our DFT code, with a search for lower electronic states, 2 runs (140 to 148 atoms): 106 to 278 s each on 16 vCPUs (AMD EPYC, Intel Xeon).", "rev-vdW-DF2 force constants of an adsorbate by finite differences in our DFT code, 2 runs (148 atoms): 1,296 to 1,766 s each on 16 vCPUs (Intel Xeon)."]}